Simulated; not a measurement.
{"formula": "LaEuZr2O7", "space_group": "Imma", "property": "effective masses", "method": {"name": "r²SCAN without spin–orbit coupling or phonons, as the bare bands' conductivity masses, averaged over each edge's carriers at 300 K", "program": "The DFT code and BoltzTraP2 26.3.1"}, "notes": ["A carrier's mass is the harmonic mean over directions.", "The distance to the next band is the least at one k-point, among the states within 0.1 eV of the edge.", "A density-of-states mass is that of one band with both spins which would hold as many carriers.", "Spin–orbit coupling on its heavy atoms can change the masses markedly.", "The moments are held in their order, which a real crystal may have lost at 300 K. Another order, even of nearly the same energy, can halve or double a heavy mass.", "Values are capped at 50 mₑ. A heavier mass is only rough, and the interpolation's noise can make it far too light.", "Coordinates of k are in the reciprocal axes of the conventional cell.", "The remaining notes are on the crystal's structure and ground state.", "r²SCAN puts Eu's filled 4f levels too high, which narrows the gap of a compound of divalent Eu or closes it, and its volume can be 5% too small. It also binds trivalent Eu too weakly, by about 0.6 eV for each Eu atom beyond its usual error, in our test against measurement.", "Beside the open 4f shell of trivalent Ce, Eu or Yb, the gap in r²SCAN usually opens at the 4f levels, and was 4 to 8 times too narrow in our tests on five oxides.", "r²SCAN can choose the wrong magnetic order, or give one to a crystal that really has none."], "caution": "Some of these results are doubtful; see the notes after them.", "values": {"electron_mass_mₑ": 25, "electron_masses_by_direction_mₑ": {"along b": 12, "along a": 46, "along c": "over 50"}, "electron_density_of_states_mass_mₑ": 12, "effective_density_of_conduction_states_at_300_K_per_cm3": 1e+21, "conduction_bottom_at": "near k = (0, 0, 0.38)", "distance_to_the_next_conduction_band_of_its_spin_eV": 0.0, "distance_to_the_conduction_bottom_of_the_other_spin_eV": 3.32, "hole_mass_mₑ": 4.9, "hole_masses_by_direction_mₑ": {"along a": 2.1, "along b": 14, "along c": 16}, "hole_density_of_states_mass_mₑ": 3.2, "effective_density_of_valence_states_at_300_K_per_cm3": 1.4e+20, "valence_top_at": "zone-boundary point k = (0, 0, 1)", "distance_to_the_next_valence_band_of_its_spin_eV": 0.06, "distance_to_the_valence_top_of_the_other_spin_eV": 0.37}, "structure": {"cell": {"a": 7.568, "b": 7.58, "c": 10.718}, "sites": [["La", "4a", 0, 0, 0], ["Eu", "4c", 0.25, 0.25, 0.25], ["Zr", "4b", 0, 0, 0.5], ["Zr", "4d", 0.25, 0.25, 0.75], ["O", "4e", 0, 0.25, 0.1326], ["O", "4e", 0, 0.25, 0.416], ["O", "4e", 0, 0.25, 0.8335], ["O", "16j", 0.2082, 0.0403, 0.6258]], "relaxed_in": "r²SCAN", "starting_structure": "a guess, made by putting other elements into another crystal's structure, and relaxing or resizing it with learned potentials"}, "ground_state": {"method": "r²SCAN", "program": "dft", "energy_above_hull_meV_per_atom": 2, "magnetic_order": "ferromagnetic", "kind_of_order_is_decided_in_this_method": false}, "notes_on_the_results": {"notes": ["Electrons, whose edge lies at a point near k = (0, 0, 0.38): 12.0 mₑ along b, 45.9 along a and 69 along c, with a harmonic mean of 25.1. Their density-of-states mass, that of one band with both spins which would hold as many carriers as all their valleys do, is 12.0 mₑ. At the edge's own wavevector, the next band of its spin lies 0.11 eV higher. Among the states within 0.1 eV of the edge, that vertical distance falls to zero. The other spin's edge lies about 3.32 eV higher.", "HSE06 puts the conduction bottom at Γ, so the electrons' masses may differ from these.", "The gap of these bands, 0.60 eV, is well under HSE06's, 2.99, so their edges may be other states than the real ones, or have other shapes.", "The remaining notes are on the crystal's structure and ground state.", "Its Eu has a moment of about 6 μB, which marks it as trivalent, or nearly so. The real trivalent ion has no moment in its ground state, since its orbital moment, which is left out here, cancels its spin. r²SCAN also puts its one empty majority-spin 4f level at or just above the Fermi level, which closes any real gap or makes it far too narrow.", "The magnetic order is undecided, since the lowest states are too close to rank with confidence.", "The gap depends on the order: in r²SCAN and on the same k-points, another state, with opposed spins and no net moment, has a gap that is 0.06 eV wider."], "on_the_method": {"known_error": "We have no test on magnets or on bands as narrow as its electrons' and holes', whose masses depend strongly on the functional, and whose real carriers often hop as small polarons."}}, "run_times": {"this_property": ["r²SCAN single point with band energies, 6 runs (22 atoms, 128 k-points, spin-polarised): from 24 s (bands at 1 k-point) to 1.9 min (bands at 320 k-points) on 16 vCPUs, summing to 6.7 min.", "BoltzTraP2, band interpolation and Boltzmann transport (22 atoms, 13 bands, 304 irreducible k-points): 9 s on 4 vCPUs (AMD EPYC).", "Together these used 1.8 vCPU-hours."]}}